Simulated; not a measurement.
{"formula": "BiGa2OF7", "space_group": "Imm2", "property": "elastic stiffness", "method": {"name": "r²SCAN, from the stresses under strains of about 1% with the atoms relaxed, at 0 K", "program": "dft", "known_error": "In our tests of r²SCAN on semiconductors and insulators without moments, the bulk modulus was typically 6% from the measured one (167 crystals), and the shear modulus 4%, mostly too high (57)."}, "notes": ["The constants are the independent ones, in Voigt's notation, with x along a and y in the plane of a and b.", "The first three moduli are a polycrystal's, as Hill's means of Reuss's and Voigt's bounds, and they give the sound speeds and the Debye temperature. The hydrostatic bulk modulus is a single crystal's, in the limit of zero pressure. The minimum conductivity is Cahill's estimate of what vibrations alone would carry in the same solid fully disordered, at high temperature, and isn't the crystal's.", "An elastically stable crystal can still have unstable vibrations.", "The values leave out spin–orbit coupling.", "The remaining notes are on the crystal's structure and ground state.", "With spin–orbit coupling a gap in r²SCAN is usually too narrow, so it needn't be nearer the real one than the gap without."], "caution": "Some of these results are doubtful; see the notes after them.", "values": {"bulk_modulus_GPa": 67.7, "shear_modulus_GPa": 18.1, "young_modulus_GPa": 49.9, "poisson_ratio": 0.38, "elastically_stable": true, "elastic_constants_GPa": {"C11": 168, "C12": 49.2, "C13": 27.8, "C22": 160, "C23": 23.8, "C33": 103, "C44": 1.4, "C55": 5.9, "C66": 38.3}, "density_g_per_cm3": 5.3, "hydrostatic_bulk_modulus_GPa": 65.2, "bulk_modulus_bounds_GPa": [65.2, 70.3], "shear_modulus_bounds_GPa": [5.2, 31.1], "universal_anisotropy_index": 25, "bulk_over_shear_modulus": 3.73, "young_moduli_along_x_y_z_GPa": [149, 143, 96.4], "linear_compressibilities_along_x_y_z_per_TPa": [3.48, 4.01, 7.87], "longitudinal_sound_speed_km_per_s": 4.16, "transverse_sound_speed_km_per_s": 1.85, "mean_sound_speed_km_per_s": 2.09, "debye_temperature_K": 257, "minimum_lattice_thermal_conductivity_W_per_m_K": 0.75}, "structure": {"cell": {"a": 5.9, "b": 7.218, "c": 7.317}, "sites": [["Bi", "2a", 0, 0, 0], ["Ga", "4c", 0.2466, 0, 0.4572], ["O", "2a", 0, 0, 0.2912], ["F", "2a", 0, 0, 0.6398], ["F", "2b", 0, 0.5, 0.1263], ["F", "2b", 0, 0.5, 0.7893], ["F", "8e", 0.2498, 0.2396, 0.9799]], "relaxed_in": "r²SCAN", "starting_structure": "a calculated one, made by putting other elements into a structure from the Materials Project or the Crystallography Open Database and relaxing it with the learned potential PET-OMat"}, "ground_state": {"method": "r²SCAN", "program": "dft", "energy_above_hull_meV_per_atom": 66, "magnetic_order": "none"}, "notes_on_the_results": {"notes": ["The crystal is so anisotropic that its polycrystal's shear modulus, and what follows from that, is only a rough guide. The stiffness against the strain ε₄ is so near zero that a small error could make the crystal unstable.", "With so soft a strain, the shear modulus, and all that follows from that, is rough.", "The remaining notes are on the crystal's structure and ground state.", "Without spin–orbit coupling, a wide gap in r²SCAN of an oxide of Bi is typically within about 10% of the measured edge of absorption."]}, "run_times": {"this_property": ["r²SCAN relaxation in a fixed cell for the elastic constants, 6 runs (11 atoms, 5×5×5 k-mesh): from 11 s to 18 s (both of those: 7 steps) on 16 vCPUs (AMD EPYC), summing to 92 s.", "r²SCAN relaxation in a fixed cell for the elastic constants (11 atoms, 5×5×5 k-mesh, 2 steps): 17 s on 4 vCPUs (AMD EPYC).", "Together these used 26 vCPU-minutes."]}}